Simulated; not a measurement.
{"formula": "Sr2Ca6IrAu", "space_group": "Fm-3m", "property": "relaxed structure and formation energy", "method": {"name": "r²SCAN", "program": "our DFT code", "known_error": "On alloys and other crystals with few anions or none in our tests, it missed measured formation enthalpies by 0.05 eV per atom and volumes by 1.5% on average. Its competing phases and elements may have used any of our builds. Put on one zero, their energies agreed within 0.13 meV per atom in nine of ten, but about one magnetic run in fifty ended in another state."}, "notes": ["A learned potential took the relaxation's first steps, and DFT finished it. No distortion of lower symmetry was looked for, except any that an order of spins or orbitals brings, so the crystal may be unstable against one.", "The values with spin–orbit coupling rest on a further run, with no atom moved. All the others leave it out. In our tests on six compounds, our DFT code and VASP differed by 0.01 eV per atom on average in the coupling's effect on the formation energy.", "The hull is built from a list of measured and predicted phases of these elements, in the same method. Most of those were relaxed by a learned potential and then loosely by DFT, which in a few left the potential's cell as it was.", "In our tests the cohesive energies of 22 transition metals missed by 0.4 eV per atom on average, and a compound carries its elements' errors in proportion.", "The states at the Fermi level are averaged over about 0.1 eV.", "The formation energy is relative to fcc Sr (ferromagnetic in r²SCAN, unlike the real metal; the moments lower that metal by about 8 meV per Sr atom), fcc Ca, fcc Ir and fcc Au.", "Our list of phases has no other structure of this formula, so none was compared."], "structure": {"cell": {"a": 11.512}, "sites": [["Sr", "8c", 0.25, 0.25, 0.25], ["Ca", "24e", 0.2417, 0, 0], ["Ir", "4a", 0, 0, 0], ["Au", "4b", 0.5, 0.5, 0.5]], "relaxed_in": "r²SCAN", "before_relaxation": {"source": "a calculated one from the Alexandria database", "space_group": "Fm-3m", "cell": {"a": 11.537}, "sites": [["Sr", "8c", 0.25, 0.25, 0.25], ["Ca", "24e", 0.2416, 0, 0], ["Ir", "4a", 0, 0, 0], ["Au", "4b", 0.5, 0.5, 0.5]]}}, "values": {"formation_energy_eV_per_atom": -0.299, "energy_above_hull_meV_per_atom": 36, "cohesive_energy_eV_per_atom": 2.96, "band_gap_eV": 0.0, "states_at_fermi_level_per_eV_per_atom": 0.64, "unenhanced_sommerfeld_coefficient_mJ_per_K2_per_mol_of_atoms": 1.51, "density_g_per_cm3": 3.5, "volume_Å3_per_atom": 38.14, "magnetic_order": "none", "formation_energy_with_spin_orbit_eV_per_atom": -0.287, "band_gap_with_spin_orbit_eV": 0.0, "states_at_fermi_level_with_spin_orbit_per_eV_per_atom": 0.65, "dimensions_of_bonding": 3, "is_polar": false, "nearest_neighbours_Å": {"Ca–Ir": 2.78, "Ca–Au": 2.97, "Sr–Ca": 4.07}, "neighbours": {"Sr": "12 Ca at 4.07 Å [cuboctahedron]", "Ca": "1 Ir at 2.78 Å, 1 Au at 2.97 Å (Ir–Ca–Au 180°), 4 Ca at 3.94 Å and 4 Sr at 4.07 Å", "Ir": "6 Ca at 2.78 Å [octahedron]", "Au": "6 Ca at 2.97 Å [octahedron]"}, "lowest_mixture_of_other_formulas": [{"formula": "Ca4Ir", "space_group": "I4_1/amd", "share_of_atoms": 0.438, "formation_energy_eV_per_atom": -0.276, "structure_is_by_analogy": true}, {"formula": "Ca5Au2", "space_group": "C2/c", "share_of_atoms": 0.35, "formation_energy_eV_per_atom": -0.573, "structure_is_from": "the Materials Project"}, {"formula": "Sr", "share_of_atoms": 0.125}, {"formula": "Sr6Ir", "space_group": "Pnma", "share_of_atoms": 0.087, "formation_energy_eV_per_atom": -0.158, "structure_is_from": "Alexandria"}], "energy_above_that_mixture_meV_per_atom": 36}, "notes_on_the_results": {"notes": ["No lower state came from starting with parallel or opposed spins. The first, coarse run had moments, which died in the relaxation."]}, "run_times": {"relaxation_and_ground_state": ["The learned potential PET-MAD, first guess at the structure, which DFT may not use (10 atoms): 11 s on 4 vCPUs (AMD EPYC).", "Our DFT code, r²SCAN single point, 6 runs (10 atoms): from 5 s (5×5×5 k-mesh, light settings) to 18 s (3×3×3 k-mesh, spin-polarised) on 4 vCPUs (AMD EPYC), summing to 64 s.", "Our DFT code, r²SCAN single point (20 atoms, 54 k-points, spin-polarised, light settings): 21 s on 16 vCPUs (AMD EPYC).", "Our DFT code, r²SCAN relaxation, 3 runs (10 atoms): from 5 s (6×6×6 k-mesh, 3 steps) to 12 s (5×5×5 k-mesh, spin-polarised, 4 steps) on 16 vCPUs (AMD EPYC), summing to 25 s.", "Our DFT code, r²SCAN single point with band energies (10 atoms, 5×5×5 k-mesh, bands at 29 k-points): 10 s on 4 vCPUs (AMD EPYC).", "Our DFT code, r²SCAN single point with density of states (10 atoms, 4×4×4 k-mesh, 8×8×8 k-mesh for the density of states): 14 s on 4 vCPUs (AMD EPYC).", "Our DFT code, r²SCAN+SOC single point with density of states (10 atoms, 4×4×4 k-mesh, 8×8×8 k-mesh for the density of states): 17 s on 16 vCPUs (AMD EPYC).", "Together these used 23 vCPU-minutes."]}}